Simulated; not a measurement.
{"fragment": "Pt(cyclo[C(CH2)CHCHCHCH])(CH3)3", "formula": "PtC9H15", "face": "PtSi(011)", "about": "Part of a network of reactions for the thermal atomic layer deposition of PtSi on itself. The slab was cut from the crystal at rev-vdW-DF2's lattice (a = 5.657, b = 3.626, c = 5.967 Å), and is 8.2 Å thick, with its lowest 50% of atoms held and Si outermost. In rev-vdW-DF2 it had the lowest surface energy of 37 endings of 9 low-index faces that aren't polar, each in its smallest cell, at chemical potentials midway between those of the film's equilibria with its two neighbouring solids. In rev-vdW-DF2's tests of this slab with Cl, CO and an adatom, a finer k-mesh than the energies' moved an energy of adsorption by up to 0.02 eV (1.4%), and more held layers by 0.11 eV (9.7%), where the percentages are of those energies' mean size.", "method": "Plane-wave PAW DFT. rev-vdW-DF2 made the structures and vibrations, from starts that learned potentials proposed, and r²SCAN+rVV10, optB88-vdW and RPBE are single points on those structures. optB88-vdW is close kin to rev-vdW-DF2, so their agreement shows little, and RPBE has no dispersion, so it binds large fragments too weakly. A star marks what is adsorbed. Each fragment is alone in its cell on a clean face, where a film that grows is crowded and rough. Energies are electronic, with no zero-point energy unless they say so. The slab is Pt48Si48, with its lowest 48 atoms held, in a cell of 1.58 nm² by 27.5 Å, with a dipole correction. Its k-mesh is 2×2 shifted for structures and 2×2 shifted for energies, which are extrapolated from a Gaussian smearing of 0.2 eV. Each energy had a search for lower electronic states. rev-vdW-DF2's also tested for a magnet, and the other methods have spin only where it found one. Free molecules and solids were relaxed in rev-vdW-DF2 too, in cells and meshes of their own, and each method has one cutoff for them and the slab. Atoms count as bonded within 1.22 times the sum of their covalent radii plus 0.1 Å, and hollows of different stacking aren't told apart. Wavenumbers are with the slab held still, so by the reduced mass the stretch of a bond to one of its atoms is too low, by up to about half where that atom is much the lighter.", "search": "The learned potential PET-MAD relaxed 112 starts, which were made by docking it at random sites. It then tried 96 changes to the lowest. Another learned potential relaxed 144 more starts. DFT relaxed 6 of the proposed structures.", "known_errors": ["Against 9 binding energies of H, O and small molecules on Ru, Rh and Ir, derived from measurements, the mean absolute error was 0.33 eV (29% of the mean size) in rev-vdW-DF2, 0.49 (43%) in r²SCAN+rVV10, 0.33 (29%) in optB88-vdW and 0.29 (25%) in RPBE. In rev-vdW-DF2, all of them were too strong. RPBE's error is mostly that of NH₃ and two alkanes, which it binds too weakly or not at all. In rev-vdW-DF2, 7 differences between them of over 0.2 eV (0.61 on average) were 25% off, and 100% had the right sign. So rev-vdW-DF2 missed our pass mark (0.2 eV and 25%, with differences under 50% off and 85% right in sign). Trends between faces are barely tested. No measured case had a halogen, a precursor or a large ligand, or was on Mo or a compound.", "In all 26 whole reactions that were checked against tabulated enthalpies (of metal halides, carbonyls and RuO₄), all four methods put the way from the gaseous precursor to the film too far uphill, by a mean 1.6 to 1.9 eV a molecule (47% to 57% of the mean size). Their spread doesn't show this error, and how it's shared among the steps is unknown.", "A random 75 early fragments were searched again, about three times as hard and from another seed. In rev-vdW-DF2 that found a state over 0.1 eV lower (3% of a mean formation energy) in 6 of them, by at most 0.8 eV. The larger ones among them had had about 50 to 65 starts on PET-MAD, where later ones have 112."], "first_starts_that_became_something_else_on_PET-MAD": {"Pt(cyclo[C(CH2)CHCHCHCH])(CH3)2* + CH3*": 28, "Pt(CH3)2* + cyclo[C(CH2)CHCHCHCH]* + CH3*": 2, "Pt(cyclo[C(CH2)CCHCHCH])(CH3)3* + H*": 2, "Pt([CH2][C]1[CH][CH2][CH]2[CH][CH]12)(CH3)2* + H*": 1, "others": 2}, "formation_energy_eV": {"reaction": "Pt(solid) + 9 CH4(g) → Pt(cyclo[C(CH2)CHCHCHCH])(CH3)3* + 10.5 H2(g)", "rev-vdW-DF2": 8.54, "r²SCAN+rVV10": 9.21, "optB88-vdW": 8.46, "RPBE": 10.65, "range": "2.19 eV, 24% of their mean size (0.75 eV without RPBE)", "signs": "agree"}, "in_rev-vdW-DF2": {"bonded": "C to 1 Si (×2)", "bonds_to_the_slab_Å": {"C2–Si(s)": [1.94], "C8–Si(s)": [2.12]}, "own_bonds_Å": {"Pt1–C5": 2.39, "C2–C5": 1.48, "Pt1–C6": 2.34, "C5–C6": 1.41, "C6–C8": 1.48, "Pt1–C10": 2.33, "C8–C10": 1.47, "Pt1–C12": 2.36, "C5–C12": 1.46, "C10–C12": 1.41, "Pt1–C14": 2.06, "Pt1–C18": 2.06, "Pt1–C22": 2.06}, "bader_charge_e": -0.56, "bader_charges_e": {"Pt1": 0.48, "C2": -0.57, "C5": -0.06, "C6": -0.12, "C8": -0.4, "C10": -0.08, "C12": -0.09, "C14": -0.04, "C18": -0.09, "C22": -0.09}, "work_function_eV": {"clean": 5.07, "with_it": 4.03}, "largest_move_of_a_slab_atom_Å": 0.13, "poses_and_their_eV_above_it_on_the_structures_mesh": [["C to 1 Si (×2)", 0.0], ["C to 1 Si (×2)", 0.03], ["Pt to 1 Si; C to 1 Si", 0.03]], "structure_Å": "Pt1 0.00 0.00 4.23; C2 -2.41 -1.24 1.86; H3 -3.29 -0.65 2.14; H4 -2.50 -2.26 2.25; C5 -1.14 -0.57 2.20; C6 -0.93 0.83 2.24; H7 -1.71 1.58 2.20; C8 0.51 1.10 1.98; H9 0.98 2.05 2.25; C10 1.16 -0.20 2.21; H11 2.24 -0.37 2.17; C12 0.18 -1.20 2.20; H13 0.35 -2.28 2.18; C14 -0.83 -1.50 5.38; H15 -0.27 -2.42 5.16; H16 -0.77 -1.26 6.45; H17 -1.88 -1.59 5.07; C18 1.60 -0.12 5.52; H19 2.25 0.75 5.31; H20 2.16 -1.05 5.33; H21 1.29 -0.09 6.57; C22 -0.91 1.27 5.57; H23 -0.60 1.08 6.60; H24 -2.01 1.17 5.48; H25 -0.62 2.29 5.27; Si(s) -2.28 -1.36 -0.07; Si(s) 0.28 1.23 -0.12"}, "doubts": ["Some of these results are doubtful; see the notes after them."], "notes_on_the_results": {"doubts": ["It has a pose 0.97 eV lower in rev-vdW-DF2 that counts as broken, though its Pt–C distance is only 2.72 Å, so its energy depends on where a bond is taken to end.", "In DFT 2 of its 6 starts didn't stay whole, and the lowest of those became Pt(CH3)3* + cyclo[C(CH2)CHCHCHCH]*, so this minimum may be a high and short-lived one, whose energy is no guide to how strongly the face binds it."]}, "run_times": ["a search for a fragment's poses with the learned potential PET-MAD (121 atoms): 1,879 s on 16 vCPUs (Intel Xeon).", "relaxations with a learned potential, and not DFT (121 atoms): 46 s on one shared H100.", "rev-vdW-DF2 relaxation of a slab, 7 runs (96 to 121 atoms): 43 to 1,101 s each on 16 vCPUs (AMD EPYC, Intel Xeon).", "rev-vdW-DF2 single point on a slab, with a search for lower electronic states, 3 runs (96 to 121 atoms): 36 to 1,224 s each on 16 vCPUs (AMD EPYC, Intel Xeon).", "r²SCAN+rVV10 single point on a slab, with a search for lower electronic states, 2 runs (96 to 121 atoms): 139 to 158 s each on 16 vCPUs (AMD EPYC).", "optB88-vdW single point on a slab, with a search for lower electronic states, 2 runs (96 to 121 atoms): 39 to 116 s each on 16 vCPUs (AMD EPYC, Intel Xeon).", "RPBE single point on a slab, with a search for lower electronic states, 2 runs (96 to 121 atoms): 25 to 39 s each on 16 vCPUs (AMD EPYC).", "rev-vdW-DF2 force constants of an adsorbate by finite differences in the DFT code, 5 runs (121 atoms): 715 to 2,576 s each on 16 vCPUs (AMD EPYC, Intel Xeon)."]}